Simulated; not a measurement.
{"formula": "La2CuSn3", "space_group": "Cm", "property": "plasma frequency and Fermi velocity", "method": {"name": "r²SCAN", "program": "The DFT code and BoltzTraP2 26.3.1", "known_error": "In our tests on 28 metals, its plasma frequencies missed the measured ones by 13% in the median and were mostly too high, most of all in the magnets Fe and FeSn, at 1.7 and 2.6 times the measured."}, "notes": ["BoltzTraP2 interpolated the bands from 947 irreducible k-points. The sums over the Fermi surface are at 300 K, without spin–orbit coupling. The plasma frequency is Drude's, unscreened. All electrons are taken to have one mean free path λ, which isn't calculated. Correlations that make electrons heavier are left out.", "These are the figures of the magnetic order that is given, and can change much with that order."], "caution": "The crystal's structure or ground state is in some doubt; see the notes after the results.", "values": {"plasma_frequency_eV": 2.38, "rms_fermi_velocity_1e5_m_per_s": 3.14, "resistivity_times_mean_free_path_1e-16_ohm_m2": 29.7, "lowest_plasma_frequency_eV": 2.0, "highest_plasma_frequency_eV": 2.71, "resistivity_times_mean_free_path_along_best_axis_1e-16_ohm_m2": 21.7, "resistivity_times_mean_free_path_along_worst_axis_1e-16_ohm_m2": 42.2, "spin_polarisation_of_current_percent": 8}, "structure": {"cell": {"a": 11.695, "b": 4.638, "c": 7.703, "beta": 130.55}, "sites": [["La", "2a", 0, 0, 0], ["La", "2a", 0.1129, 0, 0.6335], ["Cu", "2a", 0.3828, 0, 0.2306], ["Sn", "2a", 0.3873, 0, 0.5949], ["Sn", "2a", 0.6721, 0, 0.4051], ["Sn", "2a", 0.7457, 0, 0.0626]], "relaxed_in": "r²SCAN", "starting_structure": "a calculated one from the Alexandria database"}, "ground_state": {"method": "r²SCAN", "program": "dft", "energy_above_hull_meV_per_atom": 94, "magnetic_order": "ferromagnetic", "kind_of_order_is_decided_in_this_method": false}, "notes_on_the_results": {"notes": ["The plasma frequency is 2.71 eV at 16° from c, 2.39 at 16° from the normal to the bc plane and 2.00 along b, with a root mean square of 2.38.", "The resistivity times λ is 21.7 × 10⁻¹⁶ Ω m² at 7° from c, 32.0 at 7° from the normal to the bc plane and 42.2 along b, with a harmonic mean of 29.7.", "The mean plasma frequency is 1.75 eV for the majority spin and 1.61 eV for the minority spin, which add in squares. In these sums the two spins have 0.25 and 0.33 states per eV and atom, with root-mean-square velocities of 3.52 and 2.82 × 10⁵ m/s. With one relaxation time, the current's spin polarisation is 8%, in favour of the majority spin.", "The remaining notes are on the crystal's structure and ground state.", "The magnetic order is undecided, since the lowest states are too close to rank with confidence. DFT often gives a metal weak moments that the real one lacks, so this one's may not be real."]}, "run_times": {"this_property": ["r²SCAN single point with band energies, 5 runs (6 atoms, 576 k-points, spin-polarised): from 49 s (bands at 128 k-points) to 1.8 min (bands at 947 k-points) on 16 vCPUs (Intel Xeon), summing to 6.9 min.", "BoltzTraP2, band interpolation and Boltzmann transport, 3 runs (6 atoms): from 2 s (9 bands, 128 irreducible k-points) to 5 s (10 bands, 947 irreducible k-points) on 4 vCPUs (AMD EPYC), summing to 10 s.", "Together these used 1.8 vCPU-hours."]}}